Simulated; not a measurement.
{"formula": "TbZn2PN4", "space_group": "I-42m", "property": "orbital make-up of the electronic states", "method": {"name": "r²SCAN, with Löwdin's projections of the states", "program": "our DFT code", "known_error": "In our tests on 61 crystals, our DFT code and VASP agreed within 0.05 eV on a centre and 1 point on a share nine times in ten, but another choice of orbitals often changes a share by 10 to 60% of itself, and typically moves a centre by 0.1 eV, or by 0.3 for an early metal's d and 0.7 for a metal's p."}, "notes": ["Our DFT code projects the states on free atoms' orbitals, made orthogonal by Löwdin's method, and our own script averages over energy, so counts and shares are approximate.", "A shell's centre is the mean energy of the middle 80% of its filled states, over all its element's atoms, and its marks are the means around their 10% and 90% points. Its count includes its share of the bonds, so a formally empty shell has one too.", "What a shell has below the lowest energy that is counted, as in the 2s bands of N, O and F, is left out, so its count can be short.", "In our tests against measurement (in arXiv:1505.05245 and arXiv:2007.11150), r²SCAN put the d states of Zn and Cd 1.6 to 3.2 eV too high.", "Energies are from the valence-band top, and states are counted down to −12 eV, or −17 for Zn 3d. A shell may have gaps between its marks, so its centre is a mean and needn't be a level. Weight in a distant band can pull a mark far out, and the centre too.", "The shares of the highest filled and the lowest empty state are means over any states that are degenerate with them. Those within 0.3 eV can differ, since a flatter band nearby can outweigh that state.", "The d shell of Tb is wide enough to take in part of the neighbours' states, so its weight in the filled states can be too high.", "The remaining notes are on the crystal's structure and ground state.", "Tb is calculated as trivalent, with its 4f electrons held in the core, so their moment and levels are left out. Its PAW file is pslibrary's, regenerated with an added f projector that was set by agreement with VASP.", "The gap in r²SCAN is usually too narrow, but the 4f levels that are left out, above all Pr's and Tb's, can really lie inside a wide gap, and make the real one narrower still."], "caution": "Some of these results are doubtful; see the notes after them.", "values": {"filled_shells": {"Tb 5d": {"electrons_per_atom": 1.6, "centre_eV": -3.73, "lower_mark_eV": -7.3, "upper_mark_eV": -1.4}, "Zn 3d": {"electrons_per_atom": 9.9, "centre_eV": -6.22, "lower_mark_eV": -7.1, "upper_mark_eV": -4.4}, "P 3p": {"electrons_per_atom": 1.2, "centre_eV": -5.76, "lower_mark_eV": -7.4, "upper_mark_eV": -3.1}, "N 2p": {"electrons_per_atom": 4.5, "centre_eV": -3.54, "lower_mark_eV": -7.3, "upper_mark_eV": -0.8}}, "shares_within_0.3_eV_of_the_valence_band_top_percent": {"N 2p": 84, "Zn 3d": 10, "Tb 5d": 2, "the rest": 4}, "shares_within_0.3_eV_of_the_conduction_band_bottom_percent": {"Tb 5d": 28, "N 2p": 6, "Zn 3d": 1, "the rest": 66}, "shares_of_the_highest_filled_state_percent": {"N 2p": 88, "Zn 3d": 9, "the rest": 4}, "shares_of_the_lowest_empty_state_percent": {"N 2p": 2, "Tb 5d": 2, "Zn 3d": 1, "the rest": 95}}, "structure": {"cell": {"a": 5.098, "c": 6.935}, "sites": [["Tb", "2a", 0, 0, 0], ["Zn", "4d", 0, 0.5, 0.25], ["P", "2b", 0, 0, 0.5], ["N", "8i", 0.1919, 0.1919, 0.3693]], "relaxed_in": "r²SCAN", "starting_structure": "a calculated one from the Alexandria database"}, "ground_state": {"method": "r²SCAN", "program": "our DFT code", "energy_above_hull_meV_per_atom": 0, "magnetic_order_without_4f_moments": "none"}, "notes_on_the_results": {"notes": ["The rest of the states lies in shells that aren't named, such as most elements' outer s, or in no orbital, as between the atoms. At the conduction-band bottom it is so large that the named shells are a poor description. Most metals' empty p shells aren't projected on, so their neighbours' counts and shares take in part of that weight."]}, "run_times": {"this_property": ["Our DFT code, r²SCAN single point with density of states (8 atoms, 7×7×7 k-mesh, 15×15×15 k-mesh for the density of states): 15 s on 16 vCPUs (Intel Xeon)."]}}